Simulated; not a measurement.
{"formula": "La2ZnMnO6", "space_group": "R-3", "property": "magnetic ordering temperature, exchange couplings and magnons", "method": {"name": "r²SCAN+U (U = 1.7 eV on Mn) fit to collinear orders' energies, with a classical Monte Carlo", "program": "The DFT code and UppASD 6.0.2", "known_error": "On oxides and fluorides with a U it was mostly too low, and came within a quarter of the measured ordering temperature for 7 of 9 in our first test but only 1 of 11 in a second, where it gave 0.1 to 2 times the measured one, and it was far too high for a ferromagnetic iodide."}, "notes": ["The couplings are from the energies of collinear orders, with the relaxed crystal held. 12 runs were made, in cells of up to 40 atoms. The k-meshes have 20 to 49 points.", "The magnons are from linear spin-wave theory without anisotropy.", "The Curie–Weiss temperature is much rougher than an ordering temperature, and can have the wrong sign where couplings compete.", "A coupling's neighbours are the number of such pairs that an atom of its first site has, on average.", "With the same couplings, quantum spins S would have mean-field and Curie–Weiss temperatures (S + 1)/S times as large as these classical ones.", "With a U the couplings and magnons may still be too strong. Classical spins order too low, which can hide that in the temperature.", "The remaining notes are on the crystal's structure and ground state.", "In our tests on oxides, the gap in r²SCAN with a U missed measured ones by 0.5 eV on average, and was about as often too wide as too narrow.", "r²SCAN+U can choose the wrong magnetic order, or give one to a crystal that really has none."], "caution": "Some of these results are doubtful; see the notes after them.", "values": {"neel_temperature_K": 5.0, "mean_field_temperature_K": 7.0, "curie_weiss_temperature_K": -14, "model_keeps_the_order": true, "magnon_bandwidth_meV": 1.8, "fastest_magnon_speed_km_per_s": 1.2, "slowest_magnon_speed_km_per_s": 0.54, "mean_spins_with_what_they_induce_μB": {"Mn": 3.0}, "chief_couplings": [{"pair": "Mn–Mn", "distance_Å": 5.46, "neighbours": 6, "spins": "opposed", "J_meV": -0.34}, {"pair": "Mn–Mn", "distance_Å": 5.55, "neighbours": 6, "spins": "parallel", "J_meV": -0.16}, {"pair": "Mn–Mn", "distance_Å": 7.79, "neighbours": 6, "spins": "opposed", "J_meV": -0.12}]}, "structure": {"cell": {"a": 5.551, "c": 13.277}, "sites": [["La", "6c", 0, 0, 0.2505], ["Zn", "3a", 0, 0, 0], ["Mn", "3b", 0, 0, 0.5], ["O", "18f", 0.016, 0.4437, 0.2479]], "relaxed_in": "r²SCAN+U (U = 1.7 eV on Mn)", "starting_structure": "a calculated one from the Materials Project"}, "ground_state": {"method": "r²SCAN+U", "program": "dft", "energy_above_hull_meV_per_atom": 0, "magnetic_order": "antiferromagnetic"}, "notes_on_the_results": {"notes": ["They are fitted to E = −Σ J e·e over pairs of unit vectors, so a positive J favours parallel spins. There are 3 couplings, out to 7.8 Å, which take in those of longer bonds. The fit misses the energies by 0.01 meV per spin, where those energies span 2.8 meV per spin.", "All of one atom's couplings add up to: Mn +1.81 meV. In such a sum each counts as positive where it favours this order. In the model, parallel spins lie 2.8 meV per spin above this order, with the structure held.", "In the model this order is stable against every small turn, so no spiral, canting or other order lies lower.", "Couplings that oppose this order cancel 35% of those that favour it. The Monte Carlo's figure is sensitive to errors in that share."]}, "run_times": {"this_property": ["r²SCAN+U single point, 2 runs (20 atoms, 49 k-points, spin-polarised): 11 to 13 s each on 4 vCPUs (Intel Xeon).", "r²SCAN+U single point, 10 runs (spin-polarised): from 9 s (20 atoms, 36 k-points) to 24 s (40 atoms, 3×3×3 k-mesh) on 16 vCPUs (Intel Xeon), summing to 2.5 min.", "UppASD, classical Heisenberg Monte Carlo temperature scan with the model's ground state and spin waves (2 spins and 18 couplings per cell, supercells of some thousands of spins): 18 s on 16 vCPUs (AMD EPYC).", "Together these used 46 vCPU-minutes."]}}